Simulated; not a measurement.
{"formula": "SrW0.9Mo0.1O4", "space_group": "I4_1/a", "property": "random alloy", "of": {"alloy": "SrW1-xMoxO4", "x": 0.1}, "method": {"name": "r²SCAN on a special quasirandom cell of 120 atoms, at 0 K and without the entropy of mixing; the gap is HSE06's without spin–orbit coupling, self-consistent on one k-point, plus what a dense mesh adds in the end members, and with degenerate band edges averaged", "program": "The DFT code, and icet 4.0 for the arrangement"}, "notes": ["In our tests two codes' mixing energies differed by up to 1.3 meV per atom, which here would be 0.09 eV in the interaction parameter.", "The cell holds only 2 Mo atoms, so it is a rough stand-in for a random alloy.", "The distances are means over each shared site's 4 nearest atoms.", "The formation energy is relative to fcc Sr (ferromagnetic in r²SCAN, unlike the real metal; the moments lower that metal by about 8 meV per Sr atom), bcc W, bcc Mo and O₂ molecules."], "caution": "Some of these results are doubtful; see the notes after them.", "structure": {"origin_choice": 2, "cell": {"a": 5.43, "c": 11.937}, "sites": [["Sr", "4a", 0, 0.25, 0.125], [{"W": 0.9, "Mo": 0.1}, "4b", 0, 0.25, 0.625], ["O", "16f", 0.1408, 0.0148, 0.7075]], "relaxed_in": "r²SCAN", "starting_structure": "one between the relaxed SrWO4 and SrMoO4, both begun in the structure of SrWO4, which is a calculated one from the Materials Project"}, "values": {"band_gap_eV": 5.56, "band_gap_with_spin_orbit_eV": 5.53, "gap_type": null, "bowing_at_this_x_eV": null, "end_members_gaps_in_this_structure_eV": {"SrWO4": 6.07, "SrMoO4": 5.25}, "mixing_energy_meV_per_atom": 0.0, "interaction_parameter_eV_per_shared_site": 0.002, "formation_energy_eV_per_atom": -2.878, "density_g_per_cm3": 6.17, "volume_Å3_per_atom": 14.66, "volume_above_vegards_law_percent": 0.0, "mean_nearest_neighbour_distances_Å": {"W–O": 1.79, "Mo–O": 1.77}}, "ground_state": {"method": "r²SCAN", "program": "dft", "energy_above_hull_meV_per_atom": 0}, "notes_on_the_results": {"notes": ["The conduction bottom has only 27% of its weight at Γ, unlike an end member's, so the gap counts as neither direct nor indirect. It may be narrower in a larger cell.", "The gap with spin–orbit coupling is HSE06's, less the 0.03 eV that the coupling takes from r²SCAN's gap in this cell.", "The bowing has no value, since a band edge is unlike the end members'. Taken as they stand, the gaps would give 4.82 eV.", "The structure is the supercell's average, in SrWO4's symmetry, and the atoms lie up to 0.01 Å from its sites. A learned potential took the relaxation's first steps, and DFT finished it."], "on_the_method": {"known_error": "In our tests on 35 oxides of early transition metals to which it gave over 4 eV, HSE06's gap was always wider than the measured one, mostly an edge of absorption, by 1.0 eV on average."}}, "run_times": {"this_property": ["r²SCAN single point, 7 runs (12 atoms): from 3 s (32 k-points) to 13 s (200 k-points) on 4 vCPUs (AMD EPYC), summing to 57 s.", "r²SCAN relaxation, 2 runs (12 atoms, 75 k-points, 5 steps): 6 to 11 s each on 4 vCPUs (AMD EPYC).", "r²SCAN relaxation (120 atoms, 2×2×2 k-mesh, 4 steps): 1.9 min on 16 vCPUs (AMD EPYC).", "r²SCAN single point with band energies, 6 runs (12 atoms): from 6 s (75 k-points, bands at 3 k-points) to 12 s (75 k-points, bands at 49 k-points) on 4 vCPUs (AMD EPYC), summing to 49 s.", "r²SCAN single point with band energies (120 atoms, 1 k-point, bands at 5 k-points): 49 s on 16 vCPUs (AMD EPYC).", "r²SCAN+SOC single point with band energies, 3 runs (12 atoms): from 7 s (32 k-points, bands at 6 k-points) to 13 s (10 k-points, bands at 2 k-points) on 4 vCPUs (AMD EPYC), summing to 32 s.", "r²SCAN+SOC single point with band energies (120 atoms, 1 k-point, bands at 1 k-point): 85 s on 16 vCPUs (AMD EPYC).", "The learned potential PET-MAD, first guess at the structure, which DFT may not use (12 atoms): 11 s on 4 vCPUs (Intel Xeon).", "The learned potential PET-MAD, relaxations of the shaken end members, with the choice of their supercell (120 atoms): 36 s on 4 vCPUs (Intel Xeon).", "HSE06 single point with band energies, 4 runs (12 atoms, bands at 2 k-points): from 13 s (32 k-points) to 23 s (10 k-points) on 16 vCPUs (AMD EPYC), summing to 69 s.", "icet and the learned potential PET-MAD, search for a special quasirandom structure, and its relaxation to start DFT from (120 atoms): 30 s on 4 vCPUs (Intel Xeon).", "HSE06 single point with unfolded bands (120 atoms, 1 k-point, bands at 2 k-points): 27 min on 16 vCPUs (AMD EPYC).", "Together these used 8.9 vCPU-hours.", "Of these, the runs added for a random alloy's supercell (methods run: r²SCAN, a learned potential, HSE06, r²SCAN+SOC) used 8.9 vCPU-hours.", "A calculation may also rest on runs that weren't added for it.", "Its runs, timed or not, include those on its pure end members."]}}